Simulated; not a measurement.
{"formula": "Ta4MoS10", "space_group": "Cm", "property": "orbital make-up of the electronic states", "method": {"name": "r²SCAN+rVV10, with Löwdin's projections of the states", "program": "our DFT code", "known_error": "In our tests on 61 crystals, our DFT code and VASP agreed within 0.05 eV on a centre and 1 point on a share nine times in ten, but another choice of orbitals often changes a share by 10 to 60% of itself, and typically moves a centre by 0.1 eV, or by 0.3 for an early metal's d and 0.7 for a metal's p."}, "notes": ["Our DFT code projects the states on free atoms' orbitals, made orthogonal by Löwdin's method, and our own script averages over energy, so counts and shares are approximate.", "A shell's centre is the mean energy of the middle 80% of its filled states, over all its element's atoms, and its marks are the means around their 10% and 90% points. Its count includes its share of the bonds, so a formally empty shell has one too.", "Energies are from the Fermi level, and states are counted down to −17 eV. A shell may have gaps between its marks, so its centre is a mean and needn't be a level. Weight in a distant band can pull a mark far out, and the centre too.", "Densities of states are of both spins, and are converged to about 5%, except beside narrow peaks and in dips. Those at the Fermi level are averaged over about 0.1 eV, so beside a steep edge they take in its tail.", "The rest of the states lies in shells that aren't named, such as most elements' outer s, or in no orbital, as between the atoms. Most metals' empty p shells aren't projected on, so their neighbours' counts and shares take in part of that weight.", "These states are calculated without spin–orbit coupling, which would split Ta 5d.", "The remaining notes are on the crystal's structure and ground state.", "The magnetic orders were compared without spin–orbit coupling, which is strong on Ta, and can change which is lowest.", "r²SCAN+rVV10 can give a metal moments that are too large, or that the real one lacks, and can choose the wrong order."], "caution": "The crystal's structure or ground state is in some doubt; see the notes after the results.", "structure": {"cell": {"a": 27.616, "b": 3.299, "c": 6.42, "beta": 99.01}, "sites": [["Ta", "2a", 0, 0, 0], ["Ta", "2a", 0.1933, 0, 0.3878], ["Ta", "2a", 0.3977, 0, 0.7957], ["Ta", "2a", 0.7961, 0, 0.5935], ["Mo", "2a", 0.5965, 0, 0.1933], ["S", "2a", 0.048, 0, 0.3491], ["S", "2a", 0.082, 0, 0.9111], ["S", "2a", 0.2448, 0, 0.743], ["S", "2a", 0.2786, 0, 0.3055], ["S", "2a", 0.4475, 0, 0.1471], ["S", "2a", 0.4813, 0, 0.7099], ["S", "2a", 0.6445, 0, 0.5436], ["S", "2a", 0.6786, 0, 0.1038], ["S", "2a", 0.8463, 0, 0.9469], ["S", "2a", 0.8802, 0, 0.5065]], "relaxed_in": "r²SCAN+rVV10", "starting_structure": "a calculated one from the Materials Project"}, "values": {"filled_shells": {"Ta 5d": {"electrons_per_atom": 3.8, "centre_eV": null, "lower_mark_eV": null, "upper_mark_eV": -0.5}, "Mo 4d": {"electrons_per_atom": 5.1, "centre_eV": -2.93, "lower_mark_eV": null, "upper_mark_eV": -0.5}, "S 3p": {"electrons_per_atom": 4.4, "centre_eV": -3.32, "lower_mark_eV": -5.5, "upper_mark_eV": -1.4}}, "states_at_the_fermi_level_per_eV_per_atom": 0.23, "mean_states_per_eV_per_atom_in_ranges_from_the_fermi_level": {"−1.5 to 0 eV": 0.42, "−0.3 to 0 eV": 0.27, "0 to 0.3 eV": 0.42, "0 to 1.5 eV": 0.18}, "shares_at_the_fermi_level_percent": {"Ta 5d": 62, "S 3p": 22, "Mo 4d": 11, "the rest": 5}, "states_at_the_fermi_level_per_eV_per_atom_of_its_element": {"Ta 5d": 0.53, "Mo 4d": 0.38, "S 3p": 0.076}}, "ground_state": {"method": "r²SCAN+rVV10", "program": "our DFT code", "energy_above_hull_meV_per_atom": 0, "magnetic_order": "ferromagnetic", "kind_of_order_is_decided_in_this_method": false}, "notes_on_the_results": {"notes": ["Part of Ta 5d lies far down, among the s bands, which pull its lower mark down to −10.0 eV, and can pull its centre too, which comes out at −3.57 eV, so neither is given as a value.", "Part of Mo 4d lies far down, among the s bands, which pull its lower mark down to −8.0 eV, so that isn't given as a value.", "Within 1.5 eV of the Fermi level the density of states, per eV and atom and averaged over about 0.1 eV, is highest (0.76) at the lower end of that range. Within 1.5 eV of the Fermi level it is lowest (0.010) at the upper end of that range.", "The remaining notes are on the crystal's structure and ground state.", "The magnetic order is undecided, since the lowest states are too close to rank with confidence."]}, "run_times": {"this_property": ["Our DFT code, r²SCAN+rVV10 single point with density of states (15 atoms, 726 k-points, 4,400-point k-mesh for the density of states, spin-polarised): 11 min on 16 vCPUs (AMD EPYC)."]}}